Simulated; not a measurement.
{"formula": "AcScIrO6", "space_group": "P312", "property": "Mössbauer parameters", "of": {"nucleus": "193Ir"}, "method": {"name": "r²SCAN", "program": "dft", "known_error": "These runs use the DFT code's usual PAW data, as the ground state did."}, "notes": ["The hyperfine field rests on the calculated magnetic order, leaves out its orbital and dipolar parts, which can be as large, and isn't given as a value. It has hardly been tested at this nucleus, and may be several times off.", "Spin–orbit coupling is left out, which can move the gradients at and beside Ir. In our tests it moved some heavy elements' by next to nothing, and Bi's in Bi₂Se₃ by over half.", "The gradients are those of the magnetic state, whose order, uneven filling of the orbitals or slight distortion can give a site a gradient or an asymmetry that the structure's symmetry forbids.", "The gradient at Ir depends on how its open d shell is filled, which spin–orbit coupling, left out here, can change. In our tests on four salts of Fe with nearly degenerate d orbitals, the splittings were mostly 1.6 to 3 times too large.", "Where the asymmetry is near 1, the signs and Vzz's axis say little.", "The remaining notes are on the crystal's structure and ground state.", "With spin–orbit coupling a gap in r²SCAN is usually too narrow, so it needn't be nearer the real one than the gap without.", "The magnetic orders were compared without spin–orbit coupling, which is strong on Ir, and can change which is lowest.", "r²SCAN can choose the wrong magnetic order, or give one to a crystal that really has none."], "caution": "The crystal's structure or ground state is in some doubt; see the notes after the results.", "structure": {"cell": {"a": 5.318, "c": 5.347}, "sites": [["Sc", "1a", 0, 0, 0], ["Ac", "1d", "1/3", "2/3", 0.5], ["Ir", "1e", "2/3", "1/3", 0], ["O", "6l", 0.3565, 0.0488, 0.794]], "relaxed_in": "r²SCAN", "starting_structure": "a calculated one from the Alexandria database"}, "values": {"sites": {"Ir": {"isomer_shift_mm_per_s": 0.84, "quadrupole_splitting_mm_per_s": -0.07, "Vzz_1e21_V_per_m2": -0.42, "asymmetry": 0.86, "Vzz_axis": "at 48° to its shortest bond (to O)", "contact_hyperfine_field_T": null}}}, "ground_state": {"method": "r²SCAN", "program": "dft", "energy_above_hull_meV_per_atom": 9, "magnetic_order": "antiferromagnetic"}, "notes_on_the_results": {"notes": ["The parameters are for atoms at rest. Velocities are for the γ ray of 73 keV. The splitting has the sign of eQVzz, for the ground level's tabulated quadrupole moment Q of +751 mb (Stone, IAEA, INDC(NDS)-0833, 2021).", "At Ir the calculation gives a contact hyperfine field of size 92.2 T.", "By Löwdin's projections in the DFT code, Ir's d orbitals hold 6.52 electrons, and dxy + dx²−y² − (dxz + dyz)/2 − dz² is 0.00, with z along the axis of Vzz. These counts move charge from anions to cations, so they compare only between sites with like neighbours, and to about 0.03 electron. A positive imbalance makes Vzz more positive, but uneven p orbitals, which aren't counted, often outweigh it.", "The isomer shift is against Ir metal, from the density at the nucleus by a straight line that is fitted to the measured shifts of 7 sites. So few sites make the known error itself unsure, and five of them are complex ions, which we calculated in salts of our own choice.", "The remaining notes are on the crystal's structure and ground state.", "Without a U, the gap in r²SCAN of a compound with moments on an open d shell can be several times too narrow."]}, "run_times": {"this_property": ["r²SCAN single point with electric field gradients (18 atoms, 192 k-points, spin-polarised): 3.8 min on 4 vCPUs (Intel Xeon).", "r²SCAN single point (18 atoms, 192 k-points, spin-polarised): 2.6 min on 16 vCPUs (Intel Xeon).", "Together these used 57 vCPU-minutes."]}}